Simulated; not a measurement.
{"formula": "NiSe2", "space_group": "Pa-3", "property": "relaxed structure and ground state", "method": {"name": "r²SCAN", "program": "ABINIT 10.8.3", "in_general": "The crystal is relaxed with density functional theory in ABINIT, a plane-wave PAW code, using r²SCAN, a meta-GGA functional, with spin. DFT starts from a learned potential's guess (PET-MAD or PET-OMat) where that lies near the starting structure, and from the starting structure too where the guess goes far. A few collinear magnetic orders are tried wherever a moment survives, and the relaxation keeps the starting symmetry unless such an order lowers it. All this is at 0 K, for perfectly ordered crystals, without zero-point energy, spin–orbit coupling, a Hubbard U or long-range dispersion forces. ABINIT's PAW files are the JTH set, which was made with PBE.", "caveats": ["In our tests r²SCAN made most magnetic metals' net moments too large, a few by over half. A weak moment can be several times too large, and even a large one may not be real.", "The ground state's runs didn't search the filling of the open d or f shell, so a state of lower energy, perhaps with a gap, may have been missed."]}, "notes": ["In our tests r²SCAN made most magnetic metals' net moments too large, a few by over half. A weak moment can be several times too large, and even a large one may not be real."], "caution": "Some of these results are doubtful; see the notes after them.", "structure": {"cell": {"a": 6.03}, "sites": [["Ni", "4a", 0, 0, 0], ["Se", "8c", 0.3857, 0.3857, 0.3857]], "relaxed_in": "r²SCAN", "starting_structure": "a measured one from the Crystallography Open Database", "before_relaxation": {"space_group": "Pa-3", "cell": {"a": 5.961}, "sites": [["Ni", "4a", 0, 0, 0], ["Se", "8c", 0.38, 0.38, 0.38]]}}, "values": {"volume_Å3_per_atom": 18.27, "density_g_per_cm3": 6.56, "formation_energy_eV_per_atom": -0.33, "band_gap_eV": 0.0, "magnetic_order": "antiferromagnetic", "net_spin_moment_μB_per_formula_unit": 0.0, "largest_atomic_spin_moment_μB": 1.22}, "measured": ["Measured at an unlisted temperature: a = 5.961 Å (Adachi et al., Journal of the Physical Society of Japan 26, 631, 1969; COD 1537617). The relaxed volume is 3.5% larger. In the measured cell, the relaxed fractional coordinates put every atom within 0.06 Å of its measured place. One Se atom's nearest Se in the measured crystal lies at 2.48 Å, and in the relaxed one those two lie 2.39 Å apart. Either the calculation or the measurement may be at fault, since published coordinates are often much less sure than the cell."], "notes_on_the_results": {"notes": ["Relaxed NiSe₂: space group Pa-3, 12 atoms in the primitive cell, 18.27 Å³ per atom, 6.56 g/cm³", "Neighbours: Ni has 6 Se at 2.52 Å [NiSe₆ octahedron, angles 86 to 94°]. Se has 1 Se at 2.39 Å and 3 Ni at 2.52 Å.", "Formation energy: −0.330 eV per atom, from ferromagnetic fcc Ni (space group Fm-3m) and trigonal Se (space group P3_121).", "Magnetism: antiferromagnetic, with no net moment. Spins are opposed in 2/3 of the Ni–Ni pairs at 4.26 Å and in none at 6.03 Å. The spins form alternating (100) layers, 3.0 Å apart. The moments within atomic spheres, whose radii are about 0.4 of each atom's shortest bond and so grow with it, are Ni ±1.22, Se ±0.05 μB.", "This is the lowest state found from seven collinear starts. On one structure close to the final one, rougher runs with fewer k-points give the states these energies in meV per Ni, by the share of Ni–Ni pairs that are opposed: 2/3 at 4.28 Å and 1/3 at 6.06 Å, −118; this order (2/3 at 4.28 Å and none at 6.06 Å), −118; 1/3 at 4.28 Å and 1/3 at 6.06 Å, −77; parallel, 0. With each relaxed and with the full k-points, this state lies 121 meV per Ni below parallel spins. The order that is lowest in the list has no final run to set against this one, so the pattern of the opposed spins is in doubt. The list leaves out further states, from +43 up.", "This order strains the crystal by up to 0.5%, which is averaged out in the structure above.", "Band gap (r²SCAN): none, as the valence and conduction bands overlap, by at least 0.19 eV. The density of states at the Fermi level, averaged over about 0.1 eV, is 0.15 per eV per atom."], "on_the_method": {"caveats": ["The order that is lowest in the list has no final run to set against this one, so the pattern of the opposed spins is in doubt."]}}, "run_times": {"this_calculation": ["ABINIT, r²SCAN single point, 12 runs: from 61 s (12 atoms, 108 k-points, light settings) to 76 min (24 atoms, 4×4×4 k-mesh, spin-polarised, light settings) on 16 vCPUs, summing to 4.6 h.", "The learned potential PET-OMat, finite-difference Hessian to precondition DFT's relaxation, 4 runs (12 atoms): 8 to 12 s each on 4 vCPUs, summing to 42 s.", "ABINIT, r²SCAN relaxation, 4 runs (12 atoms, 5×5×5 k-mesh): from 3.2 min (4 steps) to 78 min (spin-polarised, 4 steps) on 16 vCPUs (AMD EPYC), summing to 2.5 h.", "ABINIT, r²SCAN single point with band energies (12 atoms, 200 k-points, bands at 241 k-points, spin-polarised): 34 min on 16 vCPUs (AMD EPYC).", "Together these used 123 vCPU-hours."]}}